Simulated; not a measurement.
{"formula": "Ba5P3", "space_group": "P6_3/mcm", "property": "relaxed structure and formation energy", "method": {"name": "r²SCAN+rVV10", "program": "dft", "known_error": "On compounds with a large volume per atom in our tests, it missed measured formation enthalpies by 0.06 eV per atom and volumes by 1.7% on average. Its competing phases and elements may have used any of our builds. Put on one zero, their energies agreed within 0.13 meV per atom in nine of ten, but about one magnetic run in fifty ended in another state."}, "notes": ["A learned potential took the relaxation's first steps, and DFT finished it. No distortion of lower symmetry was looked for, except any that an order of spins or orbitals brings, so the crystal may be unstable against one.", "A label such as Ba1 counts that element's sites, in the structure's order.", "The formation energy is relative to bcc Ba and black P (measured enthalpies usually start from red P or else from white P, which lies higher).", "Our list of phases has no other structure of this formula, so none was compared.", "Its gap is called direct or indirect in the zone of the magnetic cell, which is twice as large as the crystal's primitive cell and folds its bands.", "r²SCAN+rVV10 can choose the wrong magnetic order, or give one to a crystal that really has none."], "values": {"formation_energy_eV_per_atom": -1.192, "energy_above_hull_meV_per_atom": 0, "cohesive_energy_eV_per_atom": 3.91, "band_gap_eV": 0.59, "gap_is_direct": false, "least_direct_gap_eV": 0.67, "density_g_per_cm3": 4.63, "volume_Å3_per_atom": 34.95, "magnetic_order": "antiferromagnetic", "kind_of_order_is_decided_in_this_method": false, "net_moment_μB_per_formula_unit": 0.0, "dimensions_of_bonding": 3, "is_polar": false, "nearest_neighbours_Å": {"Ba–P": 3.2}, "neighbours": {"Ba1": "6 P at 3.42 Å [BaP₆ octahedron, angles 77 to 100°]", "Ba2": "5 P (2 at 3.20, 1 at 3.23 and 2 at 3.97 Å) and 4 Ba at 3.96 Å", "P": "9 Ba (7 at 3.20 to 3.42 and 2 at 3.97 Å)"}, "shortest_distances_of_other_pairs_Å": {"Ba–Ba": 3.77}, "lowest_mixture_of_other_formulas": [{"formula": "Ba3P2", "space_group": "I-42d", "share_of_atoms": 0.938, "formation_energy_eV_per_atom": -1.259, "structure_is_from": "the Materials Project"}, {"formula": "Ba", "share_of_atoms": 0.062}], "energy_above_that_mixture_meV_per_atom": -12}, "structure": {"cell": {"a": 9.258, "c": 7.534}, "sites": [["Ba", "4d", "1/3", "2/3", 0], ["Ba", "6g", 0.2583, 0, 0.25], ["P", "6g", 0.6072, 0, 0.25]], "relaxed_in": "r²SCAN+rVV10", "before_relaxation": {"source": "a calculated one from the Alexandria database", "space_group": "P6_3/mcm", "cell": {"a": 9.314, "c": 7.768}, "sites": [["Ba", "4d", "1/3", "2/3", 0], ["Ba", "6g", 0.2585, 0, 0.25], ["P", "6g", 0.6058, 0, 0.25]]}}, "notes_on_the_results": {"notes": ["The hull is built from a list of measured and predicted phases of these elements, in the same method. Most of those were relaxed by a learned potential and then loosely by DFT, which in a few left the potential's cell as it was. Unlike the crystal, the competing phases and elements weren't searched for opposed orders of spins that no one atom holds, which could lower some of them.", "Another order may be lowest once the structure distorts, so the kind of order isn't decided.", "Through its 6 P, Ba1 shares faces with 8 Ba, edges with 3 Ba, and corners with 18 Ba (Ba–P–Ba 128 to 146°). Through its 5 P, Ba2 shares faces with 4 Ba, edges with 6 Ba, and corners with 16 Ba (Ba–P–Ba 81 to 143°).", "The relaxed crystal is itself among the listed phases, one built by analogy.", "Each spin is spread over several atoms or lies between them. The spin density's absolute value adds up to 0.89 μB per formula unit, and the moments within atomic spheres, without their signs, to 0.09. The state that counts as parallel spins has a net moment of 1.00 μB per formula unit.", "In a separate calculation of its elastic constants, with parallel spins, a strained cell relaxed to 7 meV per atom below this state, so the crystal would distort."]}, "run_times": {"relaxation_and_ground_state": ["The learned potential PET-MAD, first guess at the structure, which DFT may not use (16 atoms): 12 s on 4 vCPUs (AMD EPYC).", "r²SCAN+rVV10 single point, 2 runs (16 atoms): 11 s (4×4×4 k-mesh, light settings) and 18 s (3×3×3 k-mesh, spin-polarised) on 4 vCPUs (AMD EPYC).", "r²SCAN+rVV10 single point, 11 runs (spin-polarised): from 8 s (16 atoms, 4×4×4 k-mesh, light settings) to 26 s (32 atoms, 32 k-points, light settings) on 16 vCPUs (AMD EPYC), summing to 2.6 min.", "r²SCAN+rVV10 relaxation, 4 runs (16 atoms): from 6 s (189 k-points, 2 steps) to 15 s (80 k-points, spin-polarised, 6 steps) on 16 vCPUs (AMD EPYC), summing to 38 s.", "r²SCAN+rVV10 single point, 17 runs (spin-polarised): from 11 s (16 atoms, 12 k-points, light settings) to 6.4 min (32 atoms, 48 k-points) on 4 vCPUs (Intel Xeon), summing to 24 min.", "r²SCAN+rVV10 single point, 2 runs (32 atoms, 144 k-points, spin-polarised): 2.2 to 3.0 min each on 16 vCPUs.", "r²SCAN+rVV10 single point with band energies, 3 runs (32 atoms, 48 k-points, spin-polarised): from 2.1 min (bands at 42 k-points) to 8.3 min (bands at 36 k-points) on 16 vCPUs (Intel Xeon), summing to 14 min.", "Together these used 7.6 vCPU-hours."]}}